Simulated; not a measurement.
{"material": "amorphous SiO₂/largely crystalline HfO₂ with an oxide layer of 75% Ba and 25% Ta", "family": "dipole layers between amorphous silica and largely crystalline hafnia", "design": {"dopant": "Ta", "codopant": "Ba", "share": 75}, "added_cations_1e14_per_cm2": {"Ba": 5.44, "Ta": 1.81}, "method": "Learned potentials made this structure. NEP89 quenched the two films, and PET-MAD relaxed them, and then, with every mass set to 25 u, melted the middle of the stack at 5000 K, held it at 3200 K for 4.5 ps, cooled it to 1400 K in 9 ps and then to 100 K, and relaxed it. r²SCAN at 500 eV (PAW, Γ point, dipole correction) then relaxed it for up to 12 steps, towards 0.12 eV/Å. Atoms tagged 0 stayed where the potentials put them, and those tagged 2 moved as one body. The undoped stacks' and crystalline oxides' values were calculated beforehand in the DFT code, with the same PAW files. A threshold shift is the vacuum step of a blank, which is the same stack with a layer of HfO₂, less this stack's.", "check_against_measurements": "This method missed its check: for six elements, differences between mean shifts were 0.32 V off, where 0.25 was allowed and predicting no change gives 0.44. That supports a large change's direction, and not its size. The other quantities are unchecked. No measured shift was compared for Ba.", "limits": "There is no silicon channel, gate metal or fixed charge, and the layer was put at the interface by hand. The potentials have no explicit long-range electrostatics. PET-MAD's energies favour large dipoles more than r²SCAN's do, so it probably exaggerates differences between layers. The slab's free faces can set its gap. The melt's height is fixed by an assumed volume for each oxide, which the added thickness mostly repeats.", "note": "This is one small glass. Its step scatters from glass to glass by 0.6 to 1.2 V, depending on the layer, so only the mean of many is a prediction. A state's shares are as the DFT code divides it among the atoms, and another division would give other shares.", "zero_of_the_shifts": "The blank only adds HfO₂ to HfO₂, which should shift nothing, yet its vacuum step lies 0.26 ± 0.05 V from that of the stack with no layer, for an unknown cause. So the zero of these shifts is unsure by about that much, and those from the blank were mostly more negative than the measured ones.", "threshold_shift_of_all_cells_V": {"mean": -1.09, "standard_error": 0.079, "cells": 127, "mean_from_the_stack_with_no_layer": -0.825}, "r2SCAN": {"vacuum_step_hafnia_less_silica_eV": 0.042, "slab_gap_eV": 3.47, "highest_filled_state_shares": {"Si": 0.0, "O": 0.95, "Hf": 0.05, "Ba": 0.0, "Ta": 0.0}, "lowest_empty_state_shares": {"Si": 0.01, "O": 0.36, "Hf": 0.02, "Ba": 0.01, "Ta": 0.6}, "threshold_shift_V": -1.643, "largest_force_left_eV_per_angstrom": 0.068, "dopants": {"Ba": {"effective_coordination_number": 5.77, "oxygen_bond_angstrom": 2.704, "share_of_its_oxygens_on_Si": 0.47, "share_of_its_oxygens_on_Hf": 0.59}, "Ta": {"effective_coordination_number": 4.14, "oxygen_bond_angstrom": 1.889, "share_of_its_oxygens_on_Si": 0.5, "share_of_its_oxygens_on_Hf": 0.38}}, "Si_O_Si_bridges": 43, "oxygens_on_one_Si": 11, "O_O_bonds": 0}, "structure_from_the_learned_potentials": {"cell_angstrom": [10.5, 10.5, 30.0], "elements": "Si Si Si Si O Si O O O O O O O O Si O Si O O O O Si Si O Si O Si Si O Si O Si O O Si O O Si Si O Si O O O Si O Si O O O O O O O O Si O O O Si O O O O O O Si O O O Si O O O O Hf Hf Hf O O Hf O Hf O Hf O O Hf O O Hf Hf O O Hf Hf O O Hf Hf O O O O Hf O O Hf O Hf O O Hf O O O O O O O Hf O O O O Hf Hf O O O O O Hf Hf O O O O O O O O Hf Hf Ba O Ba Ba Ba O O Ba O O Ba O O O O O Ta O Ta", "tags": "1011010101001010100110011001000000101001000111001101111100101101010111101222222221111221111221211111112211122121212122121112112122111222121222221111111111111111111", "positions_angstrom": [[7.836, 4.198, 15.238], [0.029, 0.477, 6.411], [5.479, 1.256, 10.84], [1.189, 0.993, 9.941], [0.359, 4.674, 5.772], [1.983, 5.204, 11.265], [9.82, 3.483, 7.794], [5.651, 7.573, 15.464], [0.684, 6.24, 7.981], [6.864, 1.33, 10.072], [0.181, 1.954, 5.759], [3.672, 9.9, 8.063], [0.104, 7.522, 10.172], [10.15, 7.222, 5.783], [4.42, 3.955, 9.687], [7.643, 7.976, 5.861], [10.357, 6.109, 9.367], [6.54, 6.491, 7.659], [8.519, 3.264, 5.491], [4.722, 10.394, 10.395], [0.921, 9.145, 12.142], [5.299, 6.483, 8.671], [2.772, 0.63, 7.462], [2.111, 6.765, 11.638], [8.47, 1.451, 10.516], [7.267, 3.893, 7.713], [9.726, 9.904, 8.932], [2.402, 4.484, 14.362], [4.418, 3.445, 8.162], [9.18, 8.419, 6.287], [9.658, 9.838, 5.612], [4.358, 3.107, 6.592], [4.987, 6.878, 5.58], [2.139, 1.494, 8.69], [0.232, 3.094, 16.007], [1.559, 10.446, 6.619], [0.431, 0.829, 13.184], [0.732, 6.16, 6.351], [6.57, 6.749, 6.07], [5.133, 7.959, 9.378], [3.713, 6.039, 6.243], [9.44, 8.628, 7.906], [3.912, 6.239, 7.847], [4.722, 2.681, 10.612], [4.086, 9.228, 9.489], [2.92, 10.362, 13.633], [8.556, 4.02, 8.668], [9.779, 0.637, 7.856], [5.668, 1.171, 12.462], [0.575, 3.975, 17.292], [2.232, 6.563, 5.85], [10.326, 1.726, 10.422], [5.434, 5.273, 9.772], [7.46, 4.511, 16.771], [8.446, 3.155, 10.048], [1.442, 8.104, 10.953], [7.074, 5.351, 5.42], [8.817, 5.601, 8.991], [0.193, 1.532, 16.336], [9.993, 3.36, 6.182], [0.515, 5.038, 10.483], [2.17, 0.876, 11.228], [3.708, 4.437, 5.895], [0.734, 9.947, 9.54], [3.584, 1.677, 6.503], [3.857, 4.028, 14.795], [7.146, 3.866, 6.088], [3.023, 4.576, 10.226], [2.757, 8.651, 10.201], [8.703, 10.318, 10.072], [1.778, 0.097, 12.61], [5.812, 2.971, 5.858], [5.941, 0.184, 18.91], [0.663, 6.654, 24.527], [7.666, 6.654, 24.52], [4.166, 0.035, 23.049], [5.915, 2.7, 24.15], [7.665, 0.037, 23.051], [5.915, 4.17, 22.757], [9.417, 6.699, 22.564], [9.414, 2.699, 24.156], [5.931, 8.157, 18.52], [0.754, 9.402, 19.218], [7.842, 0.206, 20.893], [7.59, 9.478, 19.23], [5.916, 6.698, 22.564], [9.416, 4.171, 22.766], [1.18, 4.328, 19.227], [9.369, 3.577, 15.26], [4.179, 5.583, 20.972], [5.878, 9.12, 16.571], [7.666, 5.285, 23.047], [7.661, 3.847, 24.577], [0.776, 5.458, 20.902], [0.666, 5.287, 23.052], [7.86, 4.648, 18.808], [1.344, 3.254, 14.817], [4.327, 8.116, 20.597], [9.611, 10.361, 16.591], [2.204, 1.548, 20.442], [0.428, 2.725, 20.278], [6.942, 2.917, 14.615], [2.412, 1.451, 22.567], [2.414, 9.423, 22.766], [9.32, 1.505, 20.382], [0.565, 0.226, 20.88], [2.857, 3.171, 19.512], [0.663, 0.037, 23.053], [5.917, 1.448, 22.567], [5.865, 6.768, 20.392], [2.411, 6.702, 22.569], [5.996, 5.322, 18.934], [4.165, 5.286, 23.048], [4.097, 9.683, 17.118], [4.167, 6.652, 24.523], [0.727, 7.97, 20.723], [9.414, 9.422, 22.761], [4.166, 3.845, 24.575], [3.953, 0.448, 20.853], [5.916, 9.42, 22.76], [4.154, 9.649, 19.191], [9.44, 8.333, 18.988], [7.752, 5.444, 20.828], [0.665, 1.405, 24.528], [9.441, 0.38, 18.686], [9.465, 6.926, 20.465], [2.415, 2.699, 24.153], [7.568, 7.96, 20.598], [7.664, 9.096, 24.577], [0.662, 9.097, 24.578], [9.617, 5.603, 18.851], [8.607, 0.595, 14.669], [2.558, 6.927, 20.44], [2.414, 7.95, 24.154], [4.166, 9.094, 24.577], [0.665, 3.848, 24.58], [5.946, 0.196, 15.082], [7.665, 1.405, 24.526], [7.83, 9.535, 17.062], [4.164, 1.403, 24.522], [2.415, 4.172, 22.764], [9.414, 1.45, 22.57], [5.916, 7.948, 24.15], [9.414, 7.949, 24.15], [6.349, 7.114, 13.157], [8.364, 1.362, 12.218], [5.536, 2.534, 20.279], [4.372, 5.692, 16.805], [0.211, 6.818, 16.526], [9.969, 8.989, 14.867], [1.942, 5.856, 15.03], [9.973, 3.403, 12.58], [7.838, 5.344, 14.142], [2.01, 4.413, 12.681], [2.971, 1.009, 15.821], [8.052, 9.036, 12.725], [2.475, 8.382, 18.985], [2.36, 5.835, 18.713], [0.626, 9.31, 17.158], [8.062, 2.843, 19.521], [9.492, 9.93, 13.374], [2.298, 0.393, 18.847], [6.897, 1.213, 13.883]]}, "structure_after_r2SCAN": {"cell_angstrom": [10.5, 10.5, 30.0], "elements": "Si Si Si Si O Si O O O O O O O O Si O Si O O O O Si Si O Si O Si Si O Si O Si O O Si O O Si Si O Si O O O Si O Si O O O O O O O O Si O O O Si O O O O O O Si O O O Si O O O O Hf Hf Hf O O Hf O Hf O Hf O O Hf O O Hf Hf O O Hf Hf O O Hf Hf O O O O Hf O O Hf O Hf O O Hf O O O O O O O Hf O O O O Hf Hf O O O O O Hf Hf O O O O O O O O Hf Hf Ba O Ba Ba Ba O O Ba O O Ba O O O O O Ta O Ta", "tags": "1011010101001010100110011001000000101001000111001101111100101101010111101222222221111221111221211111112211122121212122121112112122111222121222221111111111111111111", "positions_angstrom": [[7.905, 4.186, 15.053], [0.029, 0.477, 6.411], [5.494, 1.272, 10.809], [1.192, 0.977, 9.932], [0.359, 4.674, 5.772], [2.001, 5.173, 11.192], [9.82, 3.483, 7.794], [5.798, 7.451, 15.268], [0.684, 6.24, 7.981], [6.86, 1.352, 9.996], [0.181, 1.954, 5.759], [3.672, 9.9, 8.063], [0.096, 7.509, 10.156], [10.15, 7.222, 5.783], [4.435, 3.963, 9.673], [7.643, 7.976, 5.861], [10.358, 6.095, 9.36], [6.54, 6.491, 7.659], [8.519, 3.264, 5.491], [4.734, 10.41, 10.363], [0.932, 9.111, 12.091], [5.299, 6.483, 8.671], [2.772, 0.63, 7.462], [2.102, 6.728, 11.591], [8.46, 1.452, 10.485], [7.267, 3.893, 7.713], [9.726, 9.904, 8.932], [2.543, 4.341, 14.216], [4.418, 3.445, 8.162], [9.18, 8.419, 6.287], [9.658, 9.838, 5.612], [4.358, 3.107, 6.592], [4.987, 6.878, 5.58], [2.139, 1.494, 8.69], [0.307, 3.083, 15.853], [1.559, 10.446, 6.619], [0.468, 0.77, 13.154], [0.732, 6.16, 6.351], [6.57, 6.749, 6.07], [5.142, 7.964, 9.362], [3.713, 6.039, 6.243], [9.44, 8.628, 7.906], [3.912, 6.239, 7.847], [4.726, 2.702, 10.608], [4.097, 9.232, 9.484], [2.976, 10.251, 13.554], [8.556, 4.02, 8.668], [9.779, 0.637, 7.856], [5.697, 1.178, 12.409], [0.739, 3.982, 17.086], [2.232, 6.563, 5.85], [10.325, 1.711, 10.375], [5.46, 5.274, 9.764], [7.502, 4.635, 16.537], [8.451, 3.157, 10.033], [1.455, 8.072, 10.917], [7.074, 5.351, 5.42], [8.817, 5.601, 8.991], [0.212, 1.536, 16.196], [9.993, 3.36, 6.182], [0.52, 5.01, 10.438], [2.183, 0.85, 11.2], [3.708, 4.437, 5.895], [0.74, 9.929, 9.518], [3.584, 1.677, 6.503], [3.954, 3.762, 14.645], [7.146, 3.866, 6.088], [3.023, 4.614, 10.102], [2.777, 8.633, 10.19], [8.692, 10.311, 10.055], [1.815, 0.055, 12.581], [5.812, 2.971, 5.858], [6.022, 0.149, 18.616], [0.766, 6.7, 24.269], [7.769, 6.7, 24.262], [4.269, 0.081, 22.791], [6.018, 2.745, 23.892], [7.768, 0.083, 22.793], [6.018, 4.216, 22.499], [9.521, 6.744, 22.306], [9.518, 2.745, 23.898], [6.06, 8.093, 18.318], [0.85, 9.434, 18.998], [7.922, 0.266, 20.631], [7.69, 9.489, 19.006], [6.02, 6.744, 22.306], [9.519, 4.216, 22.508], [1.308, 4.349, 19.008], [9.441, 3.602, 15.148], [4.274, 5.616, 20.708], [5.976, 9.006, 16.38], [7.769, 5.331, 22.789], [7.764, 3.893, 24.319], [0.897, 5.5, 20.648], [0.769, 5.333, 22.794], [7.983, 4.683, 18.572], [1.384, 3.202, 14.633], [4.423, 8.137, 20.35], [9.674, 10.334, 16.428], [2.317, 1.575, 20.195], [0.538, 2.75, 20.019], [7.012, 2.845, 14.6], [2.515, 1.496, 22.309], [2.517, 9.469, 22.508], [9.426, 1.54, 20.141], [0.672, 0.268, 20.622], [2.986, 3.188, 19.268], [0.766, 0.083, 22.795], [6.02, 1.493, 22.309], [5.97, 6.78, 20.137], [2.515, 6.747, 22.311], [6.094, 5.27, 18.735], [4.268, 5.332, 22.79], [4.18, 9.543, 16.895], [4.27, 6.698, 24.264], [0.816, 8.015, 20.49], [9.518, 9.467, 22.503], [4.269, 3.89, 24.317], [4.061, 0.479, 20.596], [6.019, 9.465, 22.502], [4.239, 9.65, 18.965], [9.562, 8.348, 18.713], [7.88, 5.48, 20.557], [0.768, 1.45, 24.269], [9.518, 0.381, 18.464], [9.572, 6.955, 20.211], [2.518, 2.745, 23.895], [7.693, 7.988, 20.37], [7.767, 9.142, 24.319], [0.765, 9.143, 24.32], [9.753, 5.618, 18.602], [8.678, 0.512, 14.534], [2.658, 6.95, 20.196], [2.517, 7.995, 23.896], [4.269, 9.14, 24.318], [0.769, 3.893, 24.322], [6.03, 0.096, 14.945], [7.769, 1.45, 24.268], [7.908, 9.49, 16.857], [4.268, 1.448, 24.264], [2.518, 4.218, 22.506], [9.518, 1.496, 22.312], [6.019, 7.994, 23.892], [9.517, 7.994, 23.892], [6.458, 7.048, 12.956], [8.37, 1.373, 12.154], [5.659, 2.546, 20.016], [4.552, 5.542, 16.586], [0.608, 6.858, 16.427], [9.999, 8.836, 14.723], [2.213, 5.762, 14.852], [10.034, 3.374, 12.533], [7.915, 5.188, 13.818], [2.117, 4.322, 12.548], [2.95, 0.892, 15.785], [8.104, 8.98, 12.571], [2.548, 8.397, 18.744], [2.471, 5.861, 18.45], [0.786, 9.401, 16.915], [8.19, 2.865, 19.226], [9.56, 9.812, 13.265], [2.425, 0.419, 18.592], [6.964, 1.172, 13.805]]}, "run_times": ["melt and quench of 2 cells with the learned potential PET-MAD, 64 runs (163 atoms): 2,052 to 5,131 s each on 4 vCPUs (AMD EPYC, Intel Xeon).", "r²SCAN relaxation, 128 runs (163 atoms): 124 to 1,197 s each on 16 vCPUs (AMD EPYC, Intel Xeon).", "HSE06 single point, 4 runs (163 atoms): 412 to 1,347 s each on 16 vCPUs (AMD EPYC, Intel Xeon)."]}